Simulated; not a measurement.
{"formula": "La2TaRh3Ge4", "space_group": "P-4m2", "property": "orbital make-up of the electronic states", "method": {"name": "r²SCAN, with Löwdin's projections of the states", "program": "our DFT code", "known_error": "In our tests on 61 crystals, our DFT code and VASP agreed within 0.05 eV on a centre and 1 point on a share nine times in ten, but another choice of orbitals often changes a share by 10 to 60% of itself, and typically moves a centre by 0.1 eV, or by 0.3 for an early metal's d and 0.7 for a metal's p."}, "notes": ["Our DFT code projects the states on free atoms' orbitals, made orthogonal by Löwdin's method, and our own script averages over energy, so counts and shares are approximate.", "A shell's centre is the mean energy of the middle 80% of its filled states, over all its element's atoms, and its marks are the means around their 10% and 90% points. Its count includes its share of the bonds, so a formally empty shell has one too.", "Energies are from the Fermi level, and states are counted down to −12 eV, or −17 for La 5d, Ta 5d, Ge 4s and Ge 4p. A shell may have gaps between its marks, so its centre is a mean and needn't be a level. Weight in a distant band can pull a mark far out, and the centre too.", "Densities of states are of both spins, and are converged to about 5%, except beside narrow peaks and in dips. Those at the Fermi level are averaged over about 0.1 eV, so beside a steep edge they take in its tail.", "The rest of the states lies in shells that aren't named, such as most elements' outer s, or in no orbital, as between the atoms. Most metals' empty p shells aren't projected on, so their neighbours' counts and shares take in part of that weight.", "The d shell of La is wide enough to take in part of the neighbours' states, so its weight in the filled states and at the Fermi level can be too high.", "The f shell of La is empty in the free atom, so its count is mixed in from other states, and its weight in the filled states and at the Fermi level depends much on the projection.", "These states are calculated without spin–orbit coupling, which would split Ta 5d."], "values": {"filled_shells": {"La 5d": {"electrons_per_atom": 2.1, "centre_eV": -2.65, "lower_mark_eV": -7.8, "upper_mark_eV": -0.4}, "La 4f": {"electrons_per_atom": 0.2, "centre_eV": -1.64, "lower_mark_eV": -4.8, "upper_mark_eV": -0.2}, "Ta 5d": {"electrons_per_atom": 3.9, "centre_eV": -2.18, "lower_mark_eV": -5.8, "upper_mark_eV": -0.4}, "Rh 4d": {"electrons_per_atom": 8.3, "centre_eV": -2.63, "lower_mark_eV": -4.5, "upper_mark_eV": -1.0}, "Ge 4s": {"electrons_per_atom": 1.3, "centre_eV": -8.99, "lower_mark_eV": -10.4, "upper_mark_eV": -4.7}, "Ge 4p": {"electrons_per_atom": 2.8, "centre_eV": -3.21, "lower_mark_eV": -6.0, "upper_mark_eV": -0.7}}, "states_at_the_fermi_level_per_eV_per_atom": 0.65, "mean_states_per_eV_per_atom_in_ranges_from_the_fermi_level": {"−1.5 to 0 eV": 0.7, "−0.3 to 0 eV": 0.71, "0 to 0.3 eV": 0.57, "0 to 1.5 eV": 0.57}, "shares_at_the_fermi_level_percent": {"Rh 4d": 30, "Ge 4p": 24, "La 5d": 19, "Ta 5d": 16, "La 4f": 3, "Ge 4s": 2, "the rest": 5}, "states_at_the_fermi_level_per_eV_per_atom_of_its_element": {"La 5d": 0.61, "La 4f": 0.1, "Ta 5d": 1.04, "Rh 4d": 0.66, "Ge 4s": 0.038, "Ge 4p": 0.39}}, "structure": {"cell": {"a": 4.224, "c": 10.787}, "sites": [["La", "2g", 0, 0.5, 0.2618], ["Ta", "1a", 0, 0, 0], ["Rh", "1b", 0.5, 0.5, 0], ["Rh", "2g", 0, 0.5, 0.6203], ["Ge", "1c", 0.5, 0.5, 0.5], ["Ge", "1d", 0, 0, 0.5], ["Ge", "2g", 0, 0.5, 0.855]], "relaxed_in": "r²SCAN", "starting_structure": "a calculated one from the Alexandria database"}, "ground_state": {"method": "r²SCAN", "program": "our DFT code", "energy_above_hull_meV_per_atom": 95, "magnetic_order": "none"}, "notes_on_the_results": {"notes": ["Within 1.5 eV of the Fermi level the density of states, per eV and atom and averaged over about 0.1 eV, is highest (1.12) at the lower end of that range. Within 1.5 eV of the Fermi level it is lowest (0.28) at +0.45 eV."]}, "run_times": {"this_property": ["Our DFT code, r²SCAN single point with density of states (10 atoms, 324 k-points, 1,536-point k-mesh for the density of states): 26 s on 16 vCPUs (AMD EPYC)."]}}